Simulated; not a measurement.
{"formula": "Ba3Bi", "space_group": "P2_1/m", "property": "plasma frequency and Fermi velocity", "method": {"name": "r²SCAN+rVV10", "program": "The DFT code and BoltzTraP2 26.3.1", "known_error": "In our tests on 28 metals, its plasma frequencies missed the measured ones by 13% in the median and were mostly too high, most of all in the magnets Fe and FeSn, at 1.7 and 2.6 times the measured."}, "notes": ["BoltzTraP2 interpolated the bands from 1050 irreducible k-points. The sums over the Fermi surface are at 300 K, without spin–orbit coupling. The plasma frequency is Drude's, unscreened. All electrons are taken to have one mean free path λ, which isn't calculated. Correlations that make electrons heavier are left out.", "These are the figures of the magnetic order that is given, and can change much with that order."], "caution": "The crystal's structure or ground state is in some doubt; see the notes after the results.", "structure": {"cell": {"a": 7.819, "b": 4.787, "c": 11.408, "beta": 99.28}, "sites": [["Ba", "2e", 0.0591, 0.25, 0.3322], ["Ba", "2e", 0.5841, 0.25, 0.3396], ["Ba", "2e", 0.7325, 0.25, 0.9388], ["Bi", "2e", 0.2227, 0.25, 0.8339]], "relaxed_in": "r²SCAN+rVV10", "starting_structure": "a calculated one from the Alexandria database"}, "values": {"plasma_frequency_eV": 1.2, "rms_fermi_velocity_1e5_m_per_s": 3.09, "resistivity_times_mean_free_path_1e-16_ohm_m2": 112, "lowest_plasma_frequency_eV": 0.69, "highest_plasma_frequency_eV": 1.68, "resistivity_times_mean_free_path_along_best_axis_1e-16_ohm_m2": 57.3, "resistivity_times_mean_free_path_along_worst_axis_1e-16_ohm_m2": 342, "spin_polarisation_of_current_percent": -24}, "ground_state": {"method": "r²SCAN+rVV10", "program": "dft", "energy_above_hull_meV_per_atom": 90, "magnetic_order": "ferromagnetic", "kind_of_order_is_decided_in_this_method": false}, "notes_on_the_results": {"notes": ["The plasma frequency is 1.68 eV along b, 1.02 at 4° from a and 0.69 at 4° from the normal to the ab plane, with a root mean square of 1.20.", "The resistivity times λ is 57.3 × 10⁻¹⁶ Ω m² along b, 156 at 2° from a and 342 at 2° from the normal to the ab plane, with a harmonic mean of 112.", "The mean plasma frequency is 0.74 eV for the majority spin and 0.95 eV for the minority spin, which add in squares. In these sums the two spins have 0.09 and 0.21 states per eV and atom, with root-mean-square velocities of 3.49 and 2.90 × 10⁵ m/s. With one relaxation time, the current's spin polarisation is 24%, in favour of the minority spin.", "The remaining notes are on the crystal's structure and ground state.", "DFT often gives a metal weak moments that the real one lacks, so this one's may not be real."]}, "run_times": {"this_property": ["r²SCAN+rVV10 single point with band energies, 7 runs (8 atoms, 240 k-points, spin-polarised): from 22 s (bands at 56 k-points) to 83 s (bands at 320 k-points) on 16 vCPUs, summing to 6.2 min.", "BoltzTraP2, band interpolation and Boltzmann transport, 4 runs (8 atoms, 11 bands): from 2 s (56 irreducible k-points) to 7 s (1,050 irreducible k-points) on 4 vCPUs (Intel Xeon), summing to 15 s.", "Together these used 1.7 vCPU-hours."]}}